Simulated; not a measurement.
{"property": "how strain changes a point defect's energies", "host": "WC-type TaN", "formula": "TaN", "defect": "Ru on a site of Ta", "symbol": "Ru_Ta", "method": "Plane-wave PAW DFT, in a supercell of 96 sites with 5×5×4 k-points, Methfessel–Paxton smearing of 0.2 eV and the defect's own symmetry, at 0 K and without vibrations, dispersion or spin–orbit coupling. It started on that site and was rattled and relaxed, and no other site was searched. PBEsol relaxed the atoms to 0.005 eV/Å without strain, and to 0.01 at each strain of the series. r²SCAN and RPBE each moved the atoms again, without strain. Each method has its own lattice and elastic constants, and its cutoff's middle is 510 eV in PBEsol, 570 eV in r²SCAN and 510 eV in RPBE. Each relaxed cell was searched for lower electronic states of that symmetry. A strained one starts from the unstrained structure and magnetic order, so another form may come lower under strain. Dipoles come from the stress less the perfect supercell's, averaged over the defect's own symmetry.", "known_error": "On about 4×4×4 k-points the main method (PBEsol, or RPBE in Fe, Co and Ni) missed 63 measured volumes of solutes and vacancies in elemental metals by just over 25% of their mean size on average, with every clear sign right, which narrowly fails a mark that was set beforehand. It was worst in iron and for both vacancies that were checked, whose contractions came out about twice the measured ones. No compound was checked. The series' departures from straight lines depend on the k-mesh, and are unsure.", "definitions": "Strain and stress are positive in tension. The conventional cell's a lies along x and its b in the plane of x and y, and tensors are listed as xx, yy, zz, yz, xz and xy. The elastic dipole is minus the formation energy's slope in the strain, with the atoms' chemical potentials fixed. The relaxation volume is that energy's slope in the pressure, where 1 Å³ is 6.24 meV/GPa. It's the crystal's change of volume at a fixed number of sites. An atom's listed neighbours are only its nearest, and may leave out bonds that are over about a tenth longer. Under biaxial strain the crystal is a film on the named plane with a free face, and under uniaxial stress a bar along the named direction with free sides, both by linear elasticity. Slopes are for the printed orientation under each equivalent plane or direction. The series takes at each sign the one that lowers the energy most, as if the defect could turn.", "notes": ["In this host the slopes under biaxial strain or uniaxial stress may depend on the k-mesh. In three of eight repeats on a finer k-mesh in non-cubic metals, a single defect's slope under biaxial strain or uniaxial stress moved by 12 to 17%, while its volume held.", "In PBEsol a first series tipped the defect into a form that is 0.11 eV lower even without strain, and all its values are for that form."], "host_crystal": {"space_group": "P-6m2", "a_b_c_Å": {"PBEsol": [2.924, 2.924, 2.871], "r²SCAN": [2.936, 2.936, 2.885], "RPBE": [2.964, 2.964, 2.913]}, "volume_per_atom_Å3": {"PBEsol": 10.63, "r²SCAN": 10.77, "RPBE": 11.08}, "bulk_modulus_GPa": {"PBEsol": 359, "r²SCAN": 356, "RPBE": 319}, "elastic_constants_in_PBEsol_GPa": {"C11": 666, "C12": 216, "C13": 156, "C33": 852, "C44": 254, "C66": 225}}, "structure_in_PBEsol": {"point_group_within_0.04_Å": "mm2", "in_words": "One Ru has 4 N at 2.17 Å, and lies 0.31 Å from a site of Ta, which in the perfect crystal has 6 neighbours at a mean 2.22 Å.", "nearest_atoms_Å": ["Ru 0.00 0.00 0.00", "N 1.50 -0.57 -1.45", "N -1.50 -0.57 -1.45", "N 1.50 -0.57 1.45", "N -1.50 -0.57 1.45"]}, "Bader_charges_and_volumes_in_PBEsol": "Ru +0.32 e and 13.7 Å³; the perfect host's N -1.57 e and 9.6 Å³; the perfect host's Ta +1.57 e and 11.6 Å³", "elastic_dipole_eV": {"PBEsol": [-2.6, 4.7, -7.2, 0.0, 0.0, 0.0], "r²SCAN": [-2.1, 5.4, -6.8, 0.0, 0.0, 0.0], "RPBE": [-1.7, 5.6, -6.4, 0.0, 0.0, 0.0]}, "relaxation_volume_Å3": {"PBEsol": -0.6, "r²SCAN": -0.4, "RPBE": -0.3}, "slopes_of_the_formation_energy": {"meV_per_%_of_biaxial_strain": {"(0 0 1)": {"PBEsol": -47, "r²SCAN": -57, "RPBE": -60}}, "meV_per_%_of_strain_under_uniaxial_stress": {"[1 0 0]": {"PBEsol": 31, "r²SCAN": 29, "RPBE": 26}, "[1 1 0], [0 1 0]": {"PBEsol": -40, "r²SCAN": -44, "RPBE": -45}}}, "agreement_of_the_methods": "Each of the defect's volumes and slopes has 3 methods. Of the 3 that aren't close to zero, they agree on every sign, and their range is a median 15% of the largest size.", "series_in_PBEsol": {"hydrostatic_pressure": {"volume_change_%": [-1.5, 0.0, 1.5], "pressure_GPa": [5.57, 0.0, -5.19], "defect": {"change_in_formation_energy_meV": [-24, 0, 18], "mean_distance_from_Ru_to_its_4_nearest_N_Å": [2.155, 2.165, 2.174]}}, "biaxial_strain_on_(0 0 1)": {"strain_%": [-2.0, -1.0, 0.0, 1.0, 2.0], "stress_GPa": [-17.87, -8.59, 0.0, 7.93, 15.24], "volume_change_per_unit_strain": 1.63, "defect": {"change_in_formation_energy_meV": [48, 35, 0, -58, -139], "mean_distance_from_Ru_to_its_4_nearest_N_Å": [2.152, 2.158, 2.165, 2.171, 2.178]}}, "uniaxial_stress_along_[1 0 0]_unless_another_is_named": {"strain_%": [-1.0, 0.0, 1.0], "stress_GPa": [-6.01, 0.0, 5.63], "volume_change_per_unit_strain": 0.58, "defect": {"direction": ["[1 0 0]", null, "[1 1 0]"], "change_in_formation_energy_meV": [-29, 0, -40], "mean_distance_from_Ru_to_its_4_nearest_N_Å": [2.155, 2.165, 2.163]}}}, "run_times": ["PBEsol relaxation, in the DFT code (96 atoms): 39 s on 32 vCPUs (AMD EPYC).", "PBEsol relaxation and search for lower states of the perfect supercell, in the DFT code (96 atoms): 102 s on 32 vCPUs (AMD EPYC).", "PBEsol relaxation and search for lower states, in the DFT code, 2 runs (96 atoms): 892 to 926 s each on 32 vCPUs (AMD EPYC, Intel Xeon).", "PBEsol relaxations and searches for lower states under strain of the perfect supercell, in the DFT code, 4 runs (96 atoms): 244 to 981 s each on 32 vCPUs (AMD EPYC, Intel Xeon).", "PBEsol relaxations and searches for lower states under strain, in the DFT code, 6 runs (96 atoms): 1,324 to 6,251 s each on 32 vCPUs (AMD EPYC, Intel Xeon).", "r²SCAN relaxation and search for lower states of the perfect supercell, in the DFT code (96 atoms): 177 s on 32 vCPUs (AMD EPYC).", "r²SCAN relaxation and search for lower states, in the DFT code (96 atoms): 2,560 s on 32 vCPUs (Intel Xeon).", "RPBE relaxation and search for lower states of the perfect supercell, in the DFT code (96 atoms): 99 s on 32 vCPUs (AMD EPYC).", "RPBE relaxation and search for lower states, in the DFT code (96 atoms): 863 s on 32 vCPUs (Intel Xeon)."]}